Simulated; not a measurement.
{"formula": "CaZn2N2", "space_group": "P-3m1", "property": "relaxed structure and ground state", "method": {"name": "AM05", "program": "VASP 6.6.1", "in_general": "The crystal is relaxed with density functional theory in VASP, a plane-wave PAW code, using AM05, a GGA functional, with spin. DFT starts from a learned potential's guess (PET-MAD or PET-OMat) where that lies near the starting structure, and from the starting structure too where the guess goes far. A few collinear magnetic orders are tried wherever a moment survives, and the relaxation keeps the starting symmetry unless such an order lowers it. All this is at 0 K, for perfectly ordered crystals, without zero-point energy, spin–orbit coupling, a Hubbard U or long-range dispersion forces. VASP gives the energies, forces and stresses, and our own optimiser moves the atoms and the cell, with the stress corrected for the finite cutoff.", "caveats": ["H₂ and N₂ may have been run in smaller boxes in this functional, which moves their energies by about 4 and 3 meV per atom."]}, "values": {"volume_Å3_per_atom": 12.08, "density_g_per_cm3": 5.47, "formation_energy_eV_per_atom": -0.402, "band_gap_eV": 0.83, "least_direct_gap_eV": 0.83, "magnetic_order": "none"}, "structure": {"cell": {"a": 3.426, "c": 5.944}, "sites": [["Ca", "1a", 0, 0, 0], ["Zn", "2d", "1/3", "2/3", 0.3614], ["N", "2d", "1/3", "2/3", 0.7395]], "relaxed_in": "AM05", "starting_structure": "a calculated one from the Materials Project", "before_relaxation": {"space_group": "P-3m1", "cell": {"a": 3.446, "c": 5.99}, "sites": [["Ca", "1a", 0, 0, 0], ["Zn", "2d", "1/3", "2/3", 0.362], ["N", "2d", "1/3", "2/3", 0.7384]]}}, "notes_on_the_results": {"notes": ["Relaxed CaZn₂N₂: space group P-3m1, 5 atoms in the primitive cell, 12.08 Å³ per atom, 5.47 g/cm³", "Neighbours: Ca has 6 N at 2.51 Å and 6 Zn at 2.92 Å [CaN₆ octahedron, angles 86 to 94°]. Zn has 4 N (3 at 2.07 and 1 at 2.25 Å), 3 Zn at 2.57 Å and 3 Ca at 2.92 Å [ZnN₄ tetrahedron]. N has 4 Zn (3 at 2.07 and 1 at 2.25 Å) and 3 Ca at 2.51 Å. The shortest Ca–Ca distance is 3.43 Å.", "Formation energy: −0.402 eV per atom, from fcc Ca (space group Fm-3m), hcp Zn (space group P6_3/mmc) and N₂ molecules.", "Magnetism: no moments survive from a start with parallel spins.", "Band gap (AM05): 0.83 eV, direct, at Γ."]}, "run_times": {"this_calculation": ["VASP, AM05 single point, 3 runs (5 atoms): from 15 s (81 k-points, spin-polarised, light settings) to 22 s (576 k-points) on 16 vCPUs (AMD EPYC), summing to 55 s.", "The learned potential PET-OMat, finite-difference Hessian to precondition DFT's relaxation (5 atoms): 8 s on 4 vCPUs (Intel Xeon).", "VASP, AM05 relaxation (5 atoms, 196 k-points, 3 steps): 42 s on 16 vCPUs (AMD EPYC).", "VASP, AM05 single point with band energies (5 atoms, 375 k-points, bands at 241 k-points): 35 s on 16 vCPUs (AMD EPYC).", "Together these used 36 vCPU-minutes."]}}